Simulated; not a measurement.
{"formula": "Y2MgIr2", "space_group": "Immm", "property": "orbital make-up of the electronic states", "method": {"name": "r²SCAN, with Löwdin's projections of the states", "program": "our DFT code", "known_error": "In our tests on 61 crystals, our DFT code and VASP agreed within 0.05 eV on a centre and 1 point on a share nine times in ten, but another choice of orbitals often changes a share by 10 to 60% of itself, and typically moves a centre by 0.1 eV, or by 0.3 for an early metal's d and 0.7 for a metal's p."}, "notes": ["Our DFT code projects the states on free atoms' orbitals, made orthogonal by Löwdin's method, and our own script averages over energy, so counts and shares are approximate.", "A shell's centre is the mean energy of the middle 80% of its filled states, over all its element's atoms, and its marks are the means around their 10% and 90% points. Its count includes its share of the bonds, so a formally empty shell has one too.", "Energies are from the Fermi level, and states are counted down to −12 eV, or −17 for Y 4d. A shell may have gaps between its marks, so its centre is a mean and needn't be a level. Weight in a distant band can pull a mark far out, and the centre too.", "Densities of states are of both spins, and are converged to about 5%, except beside narrow peaks and in dips. Those at the Fermi level are averaged over about 0.1 eV, so beside a steep edge they take in its tail.", "The rest of the states lies in shells that aren't named, such as most elements' outer s, or in no orbital, as between the atoms. Most metals' empty p shells aren't projected on, so their neighbours' counts and shares take in part of that weight.", "The d shell of Y is wide enough to take in part of the neighbours' states, so its weight in the filled states and at the Fermi level can be too high.", "These states are calculated without spin–orbit coupling, which would split Ir 5d."], "structure": {"cell": {"a": 4.253, "b": 5.917, "c": 8.297}, "sites": [["Y", "4i", 0, 0, 0.2954], ["Mg", "2b", 0, 0.5, 0.5], ["Ir", "4g", 0, 0.2776, 0]], "relaxed_in": "r²SCAN", "starting_structure": "a calculated one from the Alexandria database"}, "values": {"filled_shells": {"Y 4d": {"electrons_per_atom": 2.1, "centre_eV": -2.59, "lower_mark_eV": -4.4, "upper_mark_eV": -0.5}, "Ir 5d": {"electrons_per_atom": 8.3, "centre_eV": -2.57, "lower_mark_eV": -3.8, "upper_mark_eV": -1.2}}, "states_at_the_fermi_level_per_eV_per_atom": 0.46, "mean_states_per_eV_per_atom_in_ranges_from_the_fermi_level": {"−1.5 to 0 eV": 0.59, "−0.3 to 0 eV": 0.46, "0 to 0.3 eV": 0.45, "0 to 1.5 eV": 0.65}, "shares_at_the_fermi_level_percent": {"Y 4d": 42, "Ir 5d": 29, "the rest": 29}, "states_at_the_fermi_level_per_eV_per_atom_of_its_element": {"Y 4d": 0.49, "Ir 5d": 0.33}}, "ground_state": {"method": "r²SCAN", "program": "our DFT code", "energy_above_hull_meV_per_atom": 0, "magnetic_order": "none"}, "notes_on_the_results": {"notes": ["Within 1.5 eV of the Fermi level the density of states, per eV and atom and averaged over about 0.1 eV, is highest (0.94) at −1.10 eV. Within 1.5 eV of the Fermi level it is lowest (0.40) at −0.45 eV."]}, "run_times": {"this_property": ["Our DFT code, r²SCAN single point with density of states (5 atoms, 10×10×10 k-mesh, 19×19×19 k-mesh for the density of states): 22 s on 16 vCPUs (AMD EPYC)."]}}